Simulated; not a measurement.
{"formula": "NbIr4Al5", "space_group": "P4/mmm", "property": "Mössbauer parameters", "of": {"nucleus": "193Ir"}, "method": {"name": "r²SCAN", "program": "dft", "known_error": "These runs use's own PAW data, which differ from the ground state's."}, "notes": ["Spin–orbit coupling is left out, which can move the gradients at and beside Ir. In our tests it moved some heavy elements' by next to nothing, and Bi's in Bi₂Se₃ by over half."], "structure": {"cell": {"a": 2.964, "c": 15.995}, "sites": [["Nb", "1a", 0, 0, 0], ["Ir", "2g", 0, 0, 0.2153], ["Ir", "2g", 0, 0, 0.4056], ["Al", "1d", 0.5, 0.5, 0.5], ["Al", "2h", 0.5, 0.5, 0.1206], ["Al", "2h", 0.5, 0.5, 0.3098]], "relaxed_in": "r²SCAN", "starting_structure": "a calculated one from the Alexandria database"}, "values": {"sites": {"Ir1": {"isomer_shift_mm_per_s": -0.3, "quadrupole_splitting_mm_per_s": 0.89, "Vzz_1e21_V_per_m2": 5.75, "asymmetry": 0, "Vzz_axis": "along c"}, "Ir2": {"isomer_shift_mm_per_s": -0.42, "quadrupole_splitting_mm_per_s": 0.88, "Vzz_1e21_V_per_m2": 5.7, "asymmetry": 0, "Vzz_axis": "along c"}}, "mean_isomer_shift_mm_per_s": -0.36}, "ground_state": {"method": "r²SCAN", "program": "dft", "energy_above_hull_meV_per_atom": 28, "magnetic_order": "none"}, "notes_on_the_results": {"notes": ["The parameters are for atoms at rest. Velocities are for the γ ray of 73 keV. The splitting has the sign of eQVzz, for the ground level's tabulated quadrupole moment Q of +751 mb (Stone, IAEA, INDC(NDS)-0833, 2021). A site's number counts its element's sites in the structure's order.", "By Löwdin's projections in the DFT code, Ir1's d orbitals hold 8.19 electrons, and dxy + dx²−y² − (dxz + dyz)/2 − dz² is −0.04, with z along the axis of Vzz; Ir2's d orbitals hold 8.19 electrons, and dxy + dx²−y² − (dxz + dyz)/2 − dz² is −0.01, with z along the axis of Vzz. These counts move charge from anions to cations, so they compare only between sites with like neighbours, and to about 0.03 electron. A positive imbalance makes Vzz more positive, but uneven p orbitals, which aren't counted, often outweigh it.", "The isomer shift is against Ir metal, from the density at the nucleus by a straight line that is fitted to the measured shifts of 7 sites. So few sites make the known error itself unsure, and five of them are complex ions, which we calculated in salts of our own choice."]}, "run_times": {"this_property": ["r²SCAN single point with electric field gradients (10 atoms, 2,904 k-points): 84 s on 4 vCPUs (Intel Xeon).", "r²SCAN single point with electric field gradients on a coarser k-mesh as a check (10 atoms, 1,350 k-points): 40 s on 4 vCPUs (Intel Xeon).", "r²SCAN single point (10 atoms, 676 k-points): 19 s on 4 vCPUs (AMD EPYC).", "Together these used 9.5 vCPU-minutes."]}}